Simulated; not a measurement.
{"formula": "AgHfGeO5", "space_group": "C2/c", "property": "magnetic ordering temperature, exchange couplings and magnons", "method": {"name": "r²SCAN fit to collinear orders' energies, with a classical Monte Carlo", "program": "The DFT code and UppASD 6.0.2", "known_error": "Our tests had too few crystals with such spins to give its error."}, "notes": ["These values belong to the calculated collinear order, which may well not be the real one, and another order would have others.", "The couplings are from the energies of collinear orders, with the relaxed crystal held. 16 runs were made, in cells of up to 32 atoms. The k-meshes have 48 to 100 points.", "The Curie–Weiss temperature is much rougher than an ordering temperature, and can have the wrong sign where couplings compete.", "A coupling's neighbours are the number of such pairs that an atom of its first site has, on average.", "With the same couplings, quantum spins S would have mean-field and Curie–Weiss temperatures (S + 1)/S times as large as these classical ones.", "The values leave out spin–orbit coupling.", "The remaining notes are on the crystal's structure and ground state.", "r²SCAN can choose the wrong magnetic order, or give one to a crystal that really has none."], "caution": "Some of these results are doubtful; see the notes after them.", "values": {"neel_temperature_K": 7.3, "mean_field_temperature_K": 22, "curie_weiss_temperature_K": -19, "model_keeps_the_order": null, "magnon_bandwidth_meV": null, "mean_spins_with_what_they_induce_μB": {"Ag": 1.0}, "chief_couplings": [{"pair": "Ag–Ag", "distance_Å": 4.12, "neighbours": 2, "spins": "half opposed", "J_meV": 0.05}, {"pair": "Ag–Ag", "distance_Å": 5.06, "neighbours": 2, "spins": "parallel", "J_meV": 0.09}, {"pair": "Ag–Ag", "distance_Å": 5.61, "neighbours": 4, "spins": "half opposed", "J_meV": 0.1}, {"pair": "Ag–Ag", "distance_Å": 6.04, "neighbours": 2, "spins": "half opposed", "J_meV": -0.1}, {"pair": "Ag–Ag", "distance_Å": 6.48, "neighbours": 2, "spins": "opposed", "J_meV": -0.24}, {"pair": "Ag–Ag", "distance_Å": 6.93, "neighbours": 2, "spins": "opposed", "J_meV": -2.5}]}, "structure": {"cell": {"a": 6.477, "b": 9.158, "c": 7.646, "beta": 113.1}, "sites": [["Ag", "4e", 0, 0.3193, 0.25], ["Hf", "4a", 0, 0, 0], ["Ge", "4e", 0, 0.6877, 0.25], ["O", "4e", 0, 0.0873, 0.25], ["O", "8f", 0.1389, 0.1931, 0.6484], ["O", "8f", 0.1788, 0.4238, 0.9279]], "relaxed_in": "r²SCAN", "starting_structure": "a calculated one from the Alexandria database"}, "ground_state": {"method": "r²SCAN", "program": "dft", "energy_above_hull_meV_per_atom": 91, "magnetic_order": "antiferromagnetic"}, "notes_on_the_results": {"notes": ["They are fitted to E = −Σ J e·e over pairs of unit vectors, so a positive J favours parallel spins. There are 7 couplings, out to 7.6 Å, which take in those of longer bonds. Of the couplings, 1 is too small to tell from none, and taken as none. The fit has no separate term for one bond within that reach, at 6.99 Å, so its coupling is either missing or taken in by others. The fit misses the energies by 0.01 meV per spin, where those energies span 5.6 meV per spin. Divalent silver is like divalent copper, for which KCuF₃ came out over four times too warm, and it has hardly been tested here.", "All of one atom's couplings add up to: Ag +5.66 meV. In such a sum each counts as positive where it favours this order. In the model, parallel spins lie 5.3 meV per spin above this order, with the structure held.", "Cooled in UppASD, the model ends in a spiral or canted state, 0.01 meV per spin below this order. That gain is 0.4% of the cooled state's energy. In that state the Ag–Ag pairs at 5.61 Å that are parallel in this order have a mean cosine of −0.14, and the Ag–Ag pairs at 5.61 Å that are opposed in this order have a mean cosine of −0.09. The gain is under twice what the fit misses its own energies by, so it doesn't show which state is really lower.", "In a classical Monte Carlo (UppASD) the cooled state orders at 7.3 K, against 22 K in mean field. That state isn't the collinear order that was calculated, but is nearly level with it and has no net moment either, so its temperatures are taken for the crystal's. In one direction its order has next to no stiffness, since its layers or chains are hardly coupled or since couplings cancel, and a lone layer or chain of such spins never quite orders. So the Monte Carlo's figure is only an estimate: the temperature at which the order spreads across the finite sample that was simulated, or across one of its layers. Whether and where the real crystal orders would depend on its anisotropy and on quantum fluctuations, which are left out.", "The remaining notes are on the crystal's structure and ground state.", "Without a U, the gap in r²SCAN of a compound with moments on an open d shell can be several times too narrow."]}, "run_times": {"this_property": ["r²SCAN single point, 16 runs (spin-polarised): from 9 s (16 atoms, 100 k-points) to 47 s (32 atoms, 60 k-points) on 16 vCPUs (AMD EPYC), summing to 7.0 min.", "UppASD, classical Heisenberg Monte Carlo temperature scan with the model's ground state (4 spins and 28 couplings per cell, supercells of some thousands of spins): 3.5 min on 16 vCPUs (AMD EPYC).", "Together these used 2.8 vCPU-hours."]}}